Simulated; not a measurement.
{"formula": "Cr2AlC", "space_group": "R3m", "property": "magnetic ground state among collinear orders", "method": {"name": "r²SCAN", "program": "dft", "known_error": "On metals of V to Ni other than oxides and halides in our tests, it told rightly whether a magnet has a net moment or is an antiferromagnet in 82 of 96, made strong magnets' net moments 14% too large on average, and gave moments to 13 of 22 that have no magnetic order. Its competing phases and elements may have used one too. Put on one zero, their energies agreed within 0.13 meV per atom in nine of ten, but about one magnetic run in fifty ended in another state."}, "notes": ["The moments are spins alone, and a site's is that within a sphere whose radius is about 0.4 of its atom's shortest bond.", "A label such as Cr1 counts that element's sites, in the structure's order.", "r²SCAN puts the magnetic metals Cr, Fe and Co too low in energy beside many of their compounds, so one that has been made can seem unstable, most of all where that element is among its competing phases.", "r²SCAN can give a metal moments that are too large, or that the real one lacks, and can choose the wrong order."], "caution": "Some of these results are doubtful; see the notes after them.", "structure": {"cell": {"a": 2.847, "c": 19.235}, "sites": [["Cr", "3a", 0, 0, 0], ["Cr", "3a", 0, 0, 0.2192], ["Al", "3a", 0, 0, 0.4424], ["C", "3a", 0, 0, 0.6099]], "relaxed_in": "r²SCAN", "starting_structure": "a calculated one from the Alexandria database"}, "values": {"magnetic_order": "antiferromagnetic", "kind_of_order_is_decided_in_this_method": true, "net_moment_μB_per_formula_unit": 0.0, "site_moments_μB": {"Cr1": [1.28, -1.28], "Cr2": [1.31, -1.31], "C": [0.09, -0.09]}, "list_of_orders": [{"order": "the ground state's order (spins opposed in 2/3 of the Cr1–Cr2 pairs at 2.71 Å and none at 4.23 Å)", "energy_meV_per_magnetic_atom": -50}, {"order": "spins opposed in 1/3 of the Cr1–Cr2 pairs at 2.71 Å and none at 4.23 Å (0.8 to 1.1 μB on Cr)", "energy_meV_per_magnetic_atom": -18.6}, {"order": "parallel spins (0.4 to 1.2 μB on Cr)", "energy_meV_per_magnetic_atom": 0}, {"order": "spins opposed in all of the Cr1–Cr2 pairs at 2.71 Å and none at 4.23 Å (0.5 to 1.4 μB on Cr)", "energy_meV_per_magnetic_atom": 8.2}]}, "ground_state": {"method": "r²SCAN", "program": "dft", "energy_above_hull_meV_per_atom": 18}, "notes_on_the_results": {"notes": ["By their coarse meshes of k-points, the list's energies can be several meV off.", "The crystal lies 18 meV per atom above another structure of this formula, one from the Materials Project in space group P6_3/mmc.", "Spins are opposed in 2/3 of the Cr1–Cr2 pairs at 2.74 Å and in 2/3 of the Cr1–Cr1 pairs at 2.85 Å. The spins form alternating (110) layers, 1.4 Å apart.", "This is the lowest state found from 16 collinear starts. The list's distances and energies, per Cr, are from rougher runs with fewer k-points, on the structure relaxed from parallel spins. With the two compared states relaxed and with the full k-points, this state lies 64 meV per Cr below parallel spins. The list leaves out further states, from +44 up.", "In its magnetic order, a distortion strains the crystal by up to 0.8% and shifts atoms by up to 0.03 Å, which is averaged out in the structure that is given."]}}